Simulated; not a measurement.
{"formula": "Sc3CSb", "space_group": "Cmmm", "property": "relaxed structure and formation energy", "method": {"name": "r²SCAN", "program": "dft", "known_error": "On compounds other than oxides and halides in our tests, it missed measured formation enthalpies by 0.06 eV per atom and volumes by 1.6% on average. Its competing phases and elements may have used any of our builds. Put on one zero, their energies agreed within 0.13 meV per atom in nine of ten, but about one magnetic run in fifty ended in another state."}, "notes": ["A learned potential took the relaxation's first steps, and DFT finished it. No distortion of lower symmetry was looked for, except any that an order of spins or orbitals brings, so the crystal may be unstable against one.", "The values with spin–orbit coupling rest on a further run, with no atom moved. All the others leave it out.", "The hull is built from a list of measured and predicted phases of these elements, in the same method. Most of those were relaxed by a learned potential and then loosely by DFT, which in a few left the potential's cell as it was.", "In our tests the cohesive energies of 22 transition metals missed by 0.4 eV per atom on average, and a compound carries its elements' errors in proportion.", "The states at the Fermi level are averaged over about 0.1 eV.", "A label such as Sc1 counts that element's sites, in the structure's order.", "The formation energy is relative to hcp Sc (ferromagnetic in r²SCAN, unlike the real metal; the moments lower that metal by about 40 meV per Sc atom), graphite and rhombohedral Sb."], "caution": "Some of these results are doubtful; see the notes after them.", "structure": {"cell": {"a": 6.307, "b": 13.434, "c": 4.46}, "sites": [["Sc", "4e", 0.25, 0.25, 0], ["Sc", "4g", 0.2367, 0, 0], ["Sc", "4j", 0, 0.1298, 0.5], ["C", "4i", 0, 0.1283, 0], ["Sb", "4j", 0, 0.3634, 0.5]], "relaxed_in": "r²SCAN", "before_relaxation": {"source": "a calculated one from the Alexandria database", "space_group": "Cmmm", "cell": {"a": 6.321, "b": 13.453, "c": 4.476}, "sites": [["Sc", "4e", 0.25, 0.25, 0], ["Sc", "4g", 0.2373, 0, 0], ["Sc", "4j", 0, 0.1299, 0.5], ["C", "4i", 0, 0.1281, 0], ["Sb", "4j", 0, 0.3645, 0.5]]}}, "values": {"formation_energy_eV_per_atom": -0.878, "energy_above_hull_meV_per_atom": 17, "cohesive_energy_eV_per_atom": 5.33, "band_gap_eV": 0.0, "states_at_fermi_level_per_eV_per_atom": 0.5, "unenhanced_sommerfeld_coefficient_mJ_per_K2_per_mol_of_atoms": 1.18, "density_g_per_cm3": 4.72, "volume_Å3_per_atom": 18.89, "magnetic_order": "none", "formation_energy_with_spin_orbit_eV_per_atom": -0.877, "band_gap_with_spin_orbit_eV": 0.0, "states_at_fermi_level_with_spin_orbit_per_eV_per_atom": 0.5, "dimensions_of_bonding": 3, "is_polar": false, "nearest_neighbours_Å": {"Sc–C": 2.23, "Sc–Sb": 3.13}, "neighbours": {"Sc1": "2 C at 2.27 Å (180° apart), 4 Sb at 3.13 Å and 8 Sc (2 at 3.15, 4 at 3.17 and 2 at 3.36 Å)", "Sc2": "2 C at 2.28 Å (98° apart), 8 Sc at 2.99 to 3.36 Å and 4 Sb at 3.33 Å", "Sc3": "2 C at 2.23 Å (179° apart), 3 Sb (1 at 3.14 and 2 at 3.15 Å) and 9 Sc (4 at 3.17, 4 at 3.20 and 1 at 3.49 Å)", "C": "6 Sc (2 at 2.23, 2 at 2.27 and 2 at 2.28 Å) [CSc₆ octahedron, angles 82 to 95°]", "Sb": "11 Sc at 3.13 to 3.33 Å"}, "shortest_distances_of_other_pairs_Å": {"Sb–Sb": 3.67}, "lowest_mixture_of_other_formulas": [{"formula": "Sc10C3Sb4", "space_group": "I4/mmm", "share_of_atoms": 0.85, "formation_energy_eV_per_atom": -0.936, "structure_is_from": "Alexandria"}, {"formula": "Sc2C", "space_group": "R-3m", "share_of_atoms": 0.15, "formation_energy_eV_per_atom": -0.579, "structure_is_by_analogy": true}], "energy_above_that_mixture_meV_per_atom": 4}, "notes_on_the_results": {"notes": ["The crystal lies 17 meV per atom above another structure of this formula, one from OQMD in space group Pm-3m. That structure has a formation energy of −0.895 eV per atom and 18.4 Å³ per atom, and is listed with 5 atoms in its primitive cell. On its own mesh of k-points, that structure's gap is zero in r²SCAN.", "No lower state came from starting with parallel or opposed spins. The first, coarse run had moments, which died in the relaxation."]}, "run_times": {"relaxation_and_ground_state": ["The learned potential PET-MAD, first guess at the structure, which DFT may not use (10 atoms): 18 s on 4 vCPUs (Intel Xeon).", "r²SCAN single point, 10 runs (10 atoms): from 9 s (200 k-points, light settings) to 33 s (448 k-points) on 4 vCPUs, summing to 3.3 min.", "r²SCAN single point, 4 runs (20 atoms, spin-polarised, light settings): from 15 s to 59 s (both of those: 96 k-points) on 16 vCPUs, summing to 2.3 min.", "r²SCAN relaxation, 2 runs (10 atoms, 192 k-points, spin-polarised, 6 steps): 25 to 29 s each on 16 vCPUs (AMD EPYC).", "r²SCAN single point with band energies (10 atoms, 280 k-points, bands at 211 k-points): 11 s on 16 vCPUs (AMD EPYC).", "r²SCAN single point with density of states (10 atoms, 175 k-points, 1,400-point k-mesh for the density of states): 9 s on 16 vCPUs (Intel Xeon).", "r²SCAN+SOC single point with density of states (10 atoms, 175 k-points, 1,400-point k-mesh for the density of states): 38 s on 16 vCPUs (Intel Xeon).", "Together these used 81 vCPU-minutes."]}}